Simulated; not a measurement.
{"formula": "C14H19IN2", "space_group": "P-1", "property": "relaxed structure and formation energy", "method": {"name": "r²SCAN+rVV10", "program": "dft", "known_error": "On molecular and organic crystals with hydrogen in our tests, none with a Hubbard U, it put 14 formation energies 0.1 eV per atom below their measured enthalpies, and made volumes 5% too small, on average. Its competing phases and elements may have used any of our builds. Put on one zero, their energies agreed within 0.13 meV per atom in nine of ten, but about one magnetic run in fifty ended in another state."}, "notes": ["The values with spin–orbit coupling rest on a further run, with no atom moved. All the others leave it out.", "The hull is built from a list of measured and predicted phases of these elements, in the same method. Most of those were relaxed by a learned potential and then loosely by DFT, which in a few left the potential's cell as it was.", "The formation energy leaves out zero-point energy, which matters with so much hydrogen.", "The cohesive energy is relative to free atoms, and not to free molecules.", "An organic compound can lie far above the hull and still keep, since its bonds change only over high barriers.", "The groups are judged by their atoms' distances, and leave out bonds to metals.", "A label such as C1 counts that element's sites, in the structure's order.", "The formation energy is relative to graphite, H₂ molecules, N₂ molecules and solid I₂.", "Our list of phases has no other structure of this formula, so none was compared.", "In a crystal of molecules, the gap in r²SCAN+rVV10 was typically 35 to 45% narrower than by G₀W₀ in our tests.", "With spin–orbit coupling a gap in r²SCAN+rVV10 is usually too narrow, so it needn't be nearer the real one than the gap without."], "values": {"formation_energy_eV_per_atom": -0.102, "energy_above_hull_meV_per_atom": 129, "cohesive_energy_eV_per_atom": 4.64, "band_gap_eV": 3.83, "gap_is_direct": true, "least_direct_gap_eV": 3.83, "density_g_per_cm3": 1.66, "volume_Å3_per_atom": 9.53, "magnetic_order": "none", "formation_energy_with_spin_orbit_eV_per_atom": -0.101, "band_gap_with_spin_orbit_eV": 3.61, "least_direct_gap_with_spin_orbit_eV": 3.61, "covalent_groups_of_non_metals_per_formula_unit": {"C14H19N2": 1}, "dimensions_of_bonding": 0, "is_polar": false, "nearest_neighbours_Å": {"C–H": 1.08, "C–N": 1.34, "C–C": 1.36, "H–I": 2.85}, "neighbours": {"C1": "3 C (2 at 1.39 and 1 at 1.50 Å)", "C2, C3, C4, C10 and C11": "1 H at 1.08 to 1.09 Å and 2 C at 1.39 Å (C–C–C 120°)", "C5": "2 H at 1.09 and 1.10 Å (107° apart) and 2 C at 1.52 Å (C–C–C 110°)", "C6 and C7": "3 H at 1.09 to 1.10 Å and 1 C at 1.47 to 1.52 Å", "C8 and C13": "2 H at 1.09 Å (108 to 109° apart), 1 N at 1.46 to 1.47 Å and 1 C at 1.50 to 1.52 Å (N–C–C 112 to 114°)", "C9": "2 N at 1.34 Å and 1 C at 1.47 Å", "C12 and C14": "1 H at 1.08 Å, 1 C at 1.36 Å and 1 N at 1.38 Å (C–C–N 107°)", "H1, H2, H3, H4, H5, H6, H7, H8, H9, H10, H11, H12, H13, H14, H15, H16, H17, H18 and H19": "1 C at 1.08 to 1.10 Å", "N1 and N2": "3 C at 1.34 to 1.47 Å", "I": "1 H at 2.85 Å"}, "lowest_mixture_of_other_formulas": [{"formula": "CH4", "space_group": "I-43m", "share_of_atoms": 0.417, "formation_energy_eV_per_atom": -0.258, "structure_is_from": "the Materials Project"}, {"formula": "C", "share_of_atoms": 0.306}, {"formula": "NH4I", "space_group": "P4/nmm", "share_of_atoms": 0.167, "formation_energy_eV_per_atom": -0.499, "structure_is_from": "the Materials Project"}, {"formula": "NH3", "space_group": "P2_13", "share_of_atoms": 0.111, "formation_energy_eV_per_atom": -0.365, "structure_is_from": "the Materials Project"}], "energy_above_that_mixture_meV_per_atom": 129}, "structure": {"cell": {"a": 8.172, "b": 9.303, "c": 10.062, "alpha": 86.39, "beta": 84.99, "gamma": 64.24}, "sites": [["C", "2i", 0.0354, 0.1124, 0.1444], ["C", "2i", 0.038, 0.965, 0.1834], ["C", "2i", 0.1233, 0.0523, 0.8037], ["C", "2i", 0.1295, 0.7581, 0.8804], ["C", "2i", 0.1423, 0.6146, 0.4761], ["C", "2i", 0.1818, 0.7507, 0.5169], ["C", "2i", 0.1906, 0.4698, 0.1556], ["C", "2i", 0.2098, 0.131, 0.1271], ["C", "2i", 0.2434, 0.3388, 0.2568], ["C", "2i", 0.2871, 0.9233, 0.8312], ["C", "2i", 0.2905, 0.7757, 0.8692], ["C", "2i", 0.2955, 0.1085, 0.364], ["C", "2i", 0.3196, 0.4753, 0.4311], ["C", "2i", 0.3269, 0.2013, 0.4475], ["H", "2i", 0.0564, 0.8565, 0.5413], ["H", "2i", 0.0489, 0.6544, 0.3956], ["H", "2i", 0.0416, 0.5351, 0.157], ["H", "2i", 0.0768, 0.5744, 0.5602], ["H", "2i", 0.1232, 0.1669, 0.7761], ["H", "2i", 0.133, 0.6423, 0.9084], ["H", "2i", 0.1676, 0.8637, 0.1998], ["H", "2i", 0.2095, 0.2106, 0.0427], ["H", "2i", 0.2589, 0.7822, 0.4354], ["H", "2i", 0.2616, 0.7163, 0.6047], ["H", "2i", 0.2426, 0.4235, 0.0557], ["H", "2i", 0.2461, 0.5534, 0.175], ["H", "2i", 0.3085, -0.0118, 0.375], ["H", "2i", 0.3258, 0.0151, 0.1104], ["H", "2i", 0.3666, 0.1826, 0.5491], ["H", "2i", 0.3957, 0.5141, 0.3537], ["H", "2i", 0.4102, 0.9409, 0.8248], ["H", "2i", 0.4166, 0.6744, 0.8925], ["H", "2i", 0.4037, 0.4253, 0.5158], ["N", "2i", 0.2448, 0.195, 0.2463], ["N", "2i", 0.2948, 0.3431, 0.3792], ["I", "2i", 0.404, 0.3102, 0.7981]], "relaxed_in": "r²SCAN+rVV10", "before_relaxation": {"source": "a measured one from the Crystallography Open Database", "space_group": "P-1", "cell": {"a": 8.232, "b": 9.316, "c": 10.209, "alpha": 86.16, "beta": 84.64, "gamma": 64.69}, "sites": [["C", "2i", 0.0473, 0.1151, 0.144], ["C", "2i", 0.0481, 0.9691, 0.1757], ["C", "2i", 0.1133, 0.0461, 0.8112], ["C", "2i", 0.1127, 0.7544, 0.874], ["C", "2i", 0.1413, 0.616, 0.4701], ["C", "2i", 0.1746, 0.7527, 0.5122], ["C", "2i", 0.2033, 0.4696, 0.1526], ["C", "2i", 0.2228, 0.1307, 0.1265], ["C", "2i", 0.2525, 0.3392, 0.2537], ["C", "2i", 0.2713, 0.9177, 0.8312], ["C", "2i", 0.2725, 0.7713, 0.8628], ["C", "2i", 0.3028, 0.1122, 0.3603], ["C", "2i", 0.3155, 0.4831, 0.4271], ["C", "2i", 0.3273, 0.2075, 0.4424], ["H", "2i", 0.0591, 0.8428, 0.5335], ["H", "2i", 0.0611, 0.6515, 0.3967], ["H", "2i", 0.072, 0.5288, 0.1558], ["H", "2i", 0.0811, 0.5791, 0.5444], ["H", "2i", 0.1134, 0.1466, 0.7882], ["H", "2i", 0.1135, 0.653, 0.8941], ["H", "2i", 0.1585, 0.879, 0.1885], ["H", "2i", 0.2209, 0.2006, 0.0486], ["H", "2i", 0.2416, 0.7841, 0.4404], ["H", "2i", 0.2448, 0.7199, 0.59], ["H", "2i", 0.248, 0.425, 0.0653], ["H", "2i", 0.2575, 0.5413, 0.1698], ["H", "2i", 0.3155, 0.0068, 0.3793], ["H", "2i", 0.3229, 0.0249, 0.1102], ["H", "2i", 0.3601, 0.182, 0.5306], ["H", "2i", 0.3793, 0.5242, 0.3584], ["H", "2i", 0.3811, 0.9291, 0.8233], ["H", "2i", 0.383, 0.682, 0.8769], ["H", "2i", 0.3914, 0.4446, 0.503], ["N", "2i", 0.2557, 0.1973, 0.2435], ["N", "2i", 0.2961, 0.3484, 0.3749], ["I", "2i", 0.3975, 0.3073, 0.7933]]}}, "measured": ["Measured at 150 K: a = 8.232 Å, b = 9.316 Å, c = 10.209 Å, α = 86.16°, β = 84.64° and γ = 64.69° (Dean et al., CrystEngComm, 2009; COD 7201201). The relaxed volume is 2.6% smaller. In the measured cell, the relaxed fractional coordinates put every atom but H within 0.19 Å of its measured place, and every H within 0.32 Å. A measured place of H is often rough, above all where it was found with X-rays, which hardly see H and put it too near the atom that it is bonded to."], "notes_on_the_results": {"notes": ["DFT reaches this structure both by itself and after a learned potential has taken the relaxation's first steps. No distortion of lower symmetry was looked for, except any that an order of spins or orbitals brings, so the crystal may be unstable against one.", "The strongest bonds, judged by their lengths, form separate C₁₄H₁₉N₂ groups and single I atoms, and the shortest contact between those is H–H at 2.17 Å. That joins two of one kind of part, and not parts of different kinds. Between atoms other than H it is C–C at 3.47 Å.", "No moments survive from a start with parallel spins.", "The band gap is direct, at Γ. The valence bands are as high at the zone-boundary point k = (0.5, 0.5, 0.5), to within 0.01 eV. Here k is in the reciprocal axes of the conventional cell."]}, "run_times": {"relaxation_and_ground_state": ["The learned potential PET-MAD, first guess at the structure, which DFT may not use (72 atoms): 39 s on 4 vCPUs (Intel Xeon).", "r²SCAN+rVV10 single point, 3 runs (72 atoms): from 8 s (12 k-points) to 19 s (18 k-points, spin-polarised) on 16 vCPUs, summing to 42 s.", "r²SCAN+rVV10 relaxation, 3 runs (72 atoms): from 18 s (12 k-points, 10 steps) to 28 s (18 k-points, 12 steps) on 16 vCPUs (AMD EPYC), summing to 67 s.", "r²SCAN+rVV10 single point with band energies, 2 runs (72 atoms, 18 k-points): 20 s (bands at 51 k-points) and 22 s (bands at 64 k-points) on 16 vCPUs (AMD EPYC).", "r²SCAN+rVV10+SOC single point with band energies, 2 runs (72 atoms, 12 k-points): 22 s (with a search for the band edges over many further k-points) and 36 s (bands at 13 k-points) on 16 vCPUs.", "Together these used 58 vCPU-minutes."]}}